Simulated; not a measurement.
{"formula": "Ba2InO3F", "space_group": "P4/nmm", "property": "point defect", "of": {"defect": "Mg on In's site"}, "method": {"name": "r²SCAN supercell at one k-point, searched from several starting structures in PBEsol, relaxed in VASP, given its energies by single points in our DFT code, corrected for its size, and set against HSE06's band edges", "program": "VASP 6.6.1 for the supercells' structures, with our DFT code for their energies, our DFT code for the band edges and the permittivity, and pydefect 0.10.1 for the correction", "known_error": "Twenty-four acceptors' levels were 0.26 eV from measured ones on average, and mostly too deep, and localised holes were up to 0.8 eV too deep; formation energies were 0.5 eV off for Schottky and Frenkel pairs, nearly all in halides, and a like calculation of neutral oxygen vacancies was 0.8 eV off. All those tests but the oxygen vacancies' had VASP's energies for the supercells, and not our DFT code's. The cells weren't relaxed again in our DFT code, which would usually change the energies only slightly. A capture's relaxation and emission peak are more sensitive to that."}, "notes": ["Charges from +1 to −1 were calculated, in a supercell of 112 atoms whose images lie 11.8 Å apart. There, at one mean-value k-point, away from Γ, VASP relaxed eight defect structures with PBEsol, and then, with r²SCAN, the best at each charge that the defect held. A relaxation stops, often at its first step in the second functional, once it is predicted to gain under 4 meV more in the first or 8 meV in the second, and that gain is counted. One that runs out of steps may have up to 50 meV left. The size correction (after Kumagai and Oba) uses a static permittivity of 15 to 23 by axis.", "The remaining notes are on the crystal's structure and ground state.", "The gap in r²SCAN is typically 20 to 30% too narrow, by our tests."], "caution": "Some of these results are doubtful; see the notes after them.", "structure": {"origin_choice": 2, "cell": {"a": 4.178, "c": 13.923}, "sites": [["Ba", "2c", 0.25, 0.25, 0.1021], ["Ba", "2c", 0.25, 0.25, 0.3801], ["In", "2c", 0.25, 0.25, 0.7663], ["O", "2c", 0.25, 0.25, 0.9179], ["O", "4f", 0.75, 0.25, 0.2591], ["F", "2c", 0.25, 0.25, 0.5743]], "relaxed_in": "r²SCAN", "starting_structure": "a calculated one from the Materials Project"}, "values": {"host_band_gap_eV": 3.62, "stable_charges": [0, -1], "further_charges_may_be_stable": true, "transition_levels": [{"charges": "0/-1", "above_valence_band_eV": 0.69, "below_conduction_band_eV": 2.94, "kind": "hole localised at the defect"}], "formation_energy_with_fermi_level_at_valence_band_top_eV": {"0": 0.82, "-1": 1.51}, "formation_energy_with_fermi_level_in_mid_gap_eV": -0.3, "growth_for_these_energies": {"favours_the_defect": "most", "chemical_potentials_from_elements_at_0_K_eV": {"Mg": -4.85, "In": -3.48}, "in_equilibrium_with": ["O₂ gas at 1000 K and 1 bar", "solid BaF₂ from the Materials Project", "solid BaO from the Materials Project", "solid MgO from the Materials Project"]}, "unpaired_electrons": {"0": 1, "-1": 0}, "capture_of_a_carrier": {"charge_before": 0, "captures": "electron", "zero_phonon_line_eV": 2.94, "relaxation_energy_eV": 0.93, "mean_phonon_energy_meV": 40, "huang_rhys_factor": 23.4, "classical_barrier_to_nonradiative_capture_eV": 1.08, "emission_peak_if_radiative_eV": 2.01, "emission_width_at_300_K_eV": 0.56}}, "ground_state": {"method": "r²SCAN", "program": "our DFT code", "energy_above_hull_meV_per_atom": 0, "magnetic_order": "none"}, "notes_on_the_results": {"notes": ["Aligned by the mean electrostatic potential, HSE06's valence-band top lies 0.61 eV below r²SCAN's, and its conduction-band bottom 0.21 eV above r²SCAN's, whose gap is 2.80 eV with the supercell's settings. Unless it is said below, a deep level stays put while those edges move, so its depth changes by that edge's shift.", "The formation energies and levels are from single points in our DFT code with r²SCAN, at the same k-point, on the structures that VASP relaxed: the perfect cell's and the defect's at charges of +1, 0 and −1, and also as the trapped hole distorts it. The elements' energies are our DFT code's too, as the chemical potentials are. The structures, the spins, the orbitals that decide which states count and the relaxation that follows a capture are VASP's. So are r²SCAN's own gap and band edges above.", "At the level (0/−1) the hole is localised on a single O (one with 5 Ba and 1 Mg neighbours). Its energy is taken from the orbital that it empties, in the distorted cell with that orbital filled, since r²SCAN would spread it out, and moves with the valence-band top from r²SCAN to HSE06. It isn't known whether the defect can turn positive, since no starting structure put a second hole into the first one's distortion.", "At a charge of −1, it has 5 O at 2.03 to 2.07 Å, where In had 5 O at 2.12 Å. At a charge of 0 the defect has the localised hole. 79% of its orbital is on one O. The O's bond to Mg, of 2.03 Å, lengthens by 0.05 Å, and its 5 bonds to Ba, of 2.56 to 2.89 Å, lengthen by between 0.10 and 0.20 Å.", "At a charge of 0 the defect can capture an electron from the conduction-band bottom, which frees 2.94 eV. The atoms then move, by 3.5 amu^½ Å in mass-weighted distance, and give 0.93 eV to phonons, so the emission peaks at 2.01 eV. Of that relaxation, 0.33 eV is the correction for the cell's size, mostly for the ions' polarisation beyond it. The motion and its forces are only those within the cell. By the forces that set off that motion, the phonons' mean energy is 40 meV, and so the Huang–Rhys factor is 23. That makes the band 0.45 eV wide at half its height in the cold, and 0.56 eV at 300 K. The two states' parabolas cross 1.1 eV up, which is the classical barrier to capture without light. Any error in HSE06's gap passes into these energies. Stiff modes rule the phonons' mean energy, so the Huang–Rhys factor is a lower bound. In our tests in GaN, this method's emission peaks were 0.15 to 0.9 eV too low.", "F₂ and O₂ are taken as no richer than at 1000 K and 1 bar, and all else is at 0 K. With the Fermi level less than 2.12 eV below the conduction-band bottom its energy is below zero, so it would form until it had pushed the Fermi level back.", "Only the nearest neighbours are listed, so longer bonds may be left out. HSE06 often makes so wide a gap too narrow, by a few tenths of an eV or, in the widest, by over 2 eV, so levels may lie further from one edge or both than is given, and one just inside the true gap may be missed. The edges' error also passes into the formation energies of charged states, and of those with a shallow or localised carrier."]}, "run_times": {"this_property": ["Our DFT code, r²SCAN single point (14 atoms, 36 k-points): 6 s on 4 vCPUs (AMD EPYC).", "Our DFT code, HSE06 single point with band energies (14 atoms, 36 k-points, bands at 1 k-point): 43 s on 16 vCPUs (AMD EPYC).", "Our DFT code, r²SCAN single point with band energies (14 atoms, 147 k-points, bands at 4 k-points): 11 s on 4 vCPUs (AMD EPYC).", "Our DFT code, r²SCAN DFPT Γ-point phonons, permittivity and Born charges with their ground state (14 atoms, 36 k-points, further k-points of its own for the field's response): 23 s on 16 vCPUs (AMD EPYC).", "pydefect, finite-size charge corrections, 19 runs: 2 to 5 s each on 4 vCPUs (AMD EPYC), summing to 52 s.", "Our DFT code, r²SCAN single point, 5 runs (112 atoms, 1 k-point): from 71 s (charged cell) to 7.2 min (spin-polarised) on 4 vCPUs (Intel Xeon), summing to 18 min.", "Our DFT code, r²SCAN single point with band energies (14 atoms, 147 k-points, bands at 18 k-points): 43 s on 4 vCPUs (Intel Xeon).", "Its runs, timed or not, include those on the perfect crystal, and any on an element, but not those behind its hull of competing phases."]}}